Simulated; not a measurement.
{"formula": "Li4Ti3V3Sb2O16", "space_group": "P1", "property": "electric field gradients and quadrupole couplings", "method": {"name": "r²SCAN+U (U = 1.4 eV on Ti and 1 eV on V)", "program": "dft", "known_error": "In our tests on 74 crystals, none a known magnet or with a U, 83 quadrupole couplings lay typically 10% from the measured ones, but small ones can be far off, and in four salts with nearly degenerate d orbitals Fe's Mössbauer splittings were mostly 1.6 to 3 times too large."}, "notes": ["The gradients are for atoms at rest. Vzz is the tensor's principal value of largest size. A coupling is the size of eQVzz/h, for the isotope's tabulated quadrupole moment Q (Stone, IAEA, INDC(NDS)-0833, 2021). A site's number counts its element's sites in the structure's order.", "Spin–orbit coupling is left out, which can move the gradients at and beside Sb. In our tests it moved some heavy elements' by next to nothing, and Bi's in Bi₂Se₃ by over half.", "The gradients are those of the magnetic state, whose order, uneven filling of the orbitals or slight distortion can give a site a gradient or an asymmetry that the structure's symmetry forbids. Where it makes a site's atoms differ, the largest is given. An NQR line leaves out the hyperfine field of that order, which would split it.", "The remaining notes are on the crystal's structure and ground state.", "In our tests on oxides, the gap in r²SCAN with a U missed measured ones by 0.5 eV on average, and was about as often too wide as too narrow.", "r²SCAN+U can choose the wrong magnetic order, or give one to a crystal that really has none."], "caution": "Some of these results are doubtful; see the notes after them.", "structure": {"cell": {"a": 5.896, "b": 5.918, "c": 10.588, "alpha": 90.4, "beta": 90.09, "gamma": 119.77}, "sites": [["Li", "1a", 0, 0, 0], ["Li", "1a", 0.0042, 0.0059, 0.4972], ["Li", "1a", 0.3368, 0.6662, 0.3882], ["Li", "1a", 0.6743, 0.3388, 0.8904], ["Ti", "1a", 0.1744, 0.8278, 0.7279], ["Ti", "1a", 0.6599, 0.8269, 0.7284], ["Ti", "1a", 0.8334, 0.6626, 0.2309], ["V", "1a", 0.1767, 0.3466, 0.7203], ["V", "1a", 0.3493, 0.1793, 0.2183], ["V", "1a", 0.8168, 0.1711, 0.2247], ["Sb", "1a", 0.3333, 0.6632, 0.0251], ["Sb", "1a", 0.6699, 0.3336, 0.5241], ["O", "1a", 0.0006, 0.9946, 0.817], ["O", "1a", 0.019, 0.5182, 0.8157], ["O", "1a", 0.153, 0.3102, 0.1169], ["O", "1a", 0.1663, 0.8498, 0.1135], ["O", "1a", 0.317, 0.1598, 0.6131], ["O", "1a", 0.3479, 0.6892, 0.6184], ["O", "1a", 0.4953, 0.9839, 0.8203], ["O", "1a", 0.5061, 0.5175, 0.816], ["O", "1a", 0.5182, 0.5016, 0.317], ["O", "1a", 0.5278, 0.0183, 0.3153], ["O", "1a", 0.6886, 0.3523, 0.1157], ["O", "1a", 0.6913, 0.8494, 0.1111], ["O", "1a", 0.8486, 0.1602, 0.6133], ["O", "1a", 0.8495, 0.6932, 0.6104], ["O", "1a", 0.9861, 0.4958, 0.319], ["O", "1a", 0.999, 0.0019, 0.3154]], "relaxed_in": "r²SCAN+U (U = 1.4 eV on Ti and 1 eV on V)", "starting_structure": "a calculated one from the Materials Project"}, "values": {"sites": {"Li1": {"Vzz_1e21_V_per_m2": -0.153, "asymmetry": 0.14, "isotope": "7Li", "quadrupole_coupling_size_MHz": 0.148, "highest_NQR_line_MHz": 0.074}, "Li2": {"Vzz_1e21_V_per_m2": -0.177, "asymmetry": 0.04, "isotope": "7Li", "quadrupole_coupling_size_MHz": 0.171, "highest_NQR_line_MHz": 0.085}, "Li3": {"Vzz_1e21_V_per_m2": 0.11, "asymmetry": 0.57, "isotope": "7Li", "quadrupole_coupling_size_MHz": 0.106, "highest_NQR_line_MHz": 0.056}, "Li4": {"Vzz_1e21_V_per_m2": 0.081, "asymmetry": 0.1, "isotope": "7Li", "quadrupole_coupling_size_MHz": 0.079, "highest_NQR_line_MHz": 0.039}, "Ti1": {"Vzz_1e21_V_per_m2": 2.25, "asymmetry": 0.24, "isotope": "49Ti", "quadrupole_coupling_size_MHz": 13.5, "highest_NQR_line_MHz": 2.87}, "Ti2": {"Vzz_1e21_V_per_m2": 2.21, "asymmetry": 0.24, "isotope": "49Ti", "quadrupole_coupling_size_MHz": 13.2, "highest_NQR_line_MHz": 2.81}, "Ti3": {"Vzz_1e21_V_per_m2": 2.56, "asymmetry": 0.66, "isotope": "49Ti", "quadrupole_coupling_size_MHz": 15.3, "highest_NQR_line_MHz": 3.12}, "V1": {"Vzz_1e21_V_per_m2": -6.62, "asymmetry": 0.21, "isotope": "51V", "quadrupole_coupling_size_MHz": 8.32, "highest_NQR_line_MHz": 1.77}, "V2": {"Vzz_1e21_V_per_m2": -6.9, "asymmetry": 0.65, "isotope": "51V", "quadrupole_coupling_size_MHz": 8.67, "highest_NQR_line_MHz": 1.77}, "V3": {"Vzz_1e21_V_per_m2": 5.57, "asymmetry": 0.17, "isotope": "51V", "quadrupole_coupling_size_MHz": 7.0, "highest_NQR_line_MHz": 1.5}, "Sb1": {"Vzz_1e21_V_per_m2": -16.7, "asymmetry": 0.04, "Vzz_axis": "at 55° to its shortest bond (to O)", "isotope": "121Sb", "quadrupole_coupling_size_MHz": 219, "highest_NQR_line_MHz": 65.7}, "Sb2": {"Vzz_1e21_V_per_m2": -15.9, "asymmetry": 0.26, "Vzz_axis": "along c", "isotope": "121Sb", "quadrupole_coupling_size_MHz": 209, "highest_NQR_line_MHz": 61.9}, "O1": {"Vzz_1e21_V_per_m2": 0.64, "asymmetry": 0.05, "isotope": "17O", "quadrupole_coupling_size_MHz": 0.398, "highest_NQR_line_MHz": 0.119}, "O2": {"Vzz_1e21_V_per_m2": -2.08, "asymmetry": 0.66, "isotope": "17O", "quadrupole_coupling_size_MHz": 1.29, "highest_NQR_line_MHz": 0.36}, "O3": {"Vzz_1e21_V_per_m2": 5.43, "asymmetry": 0.59, "isotope": "17O", "quadrupole_coupling_size_MHz": 3.36, "highest_NQR_line_MHz": 0.951}, "O4": {"Vzz_1e21_V_per_m2": 5.65, "asymmetry": 0.33, "isotope": "17O", "quadrupole_coupling_size_MHz": 3.5, "highest_NQR_line_MHz": 1.03}, "O5": {"Vzz_1e21_V_per_m2": 5.76, "asymmetry": 0.4, "isotope": "17O", "quadrupole_coupling_size_MHz": 3.56, "highest_NQR_line_MHz": 1.04}, "O6": {"Vzz_1e21_V_per_m2": 0.93, "asymmetry": 0.21, "isotope": "17O", "quadrupole_coupling_size_MHz": 0.573, "highest_NQR_line_MHz": 0.17}, "O7": {"Vzz_1e21_V_per_m2": -1.44, "asymmetry": 0.83, "isotope": "17O", "quadrupole_coupling_size_MHz": 0.893, "highest_NQR_line_MHz": 0.243}, "O8": {"Vzz_1e21_V_per_m2": -2.04, "asymmetry": 0.66, "isotope": "17O", "quadrupole_coupling_size_MHz": 1.26, "highest_NQR_line_MHz": 0.353}, "O9": {"Vzz_1e21_V_per_m2": -2.44, "asymmetry": 0.52, "isotope": "17O", "quadrupole_coupling_size_MHz": 1.51, "highest_NQR_line_MHz": 0.433}, "O10": {"Vzz_1e21_V_per_m2": -2.32, "asymmetry": 0.44, "isotope": "17O", "quadrupole_coupling_size_MHz": 1.43, "highest_NQR_line_MHz": 0.416}, "O11": {"Vzz_1e21_V_per_m2": -2.85, "asymmetry": 0.33, "isotope": "17O", "quadrupole_coupling_size_MHz": 1.76, "highest_NQR_line_MHz": 0.517}, "O12": {"Vzz_1e21_V_per_m2": 5.91, "asymmetry": 0.61, "isotope": "17O", "quadrupole_coupling_size_MHz": 3.66, "highest_NQR_line_MHz": 1.03}, "O13": {"Vzz_1e21_V_per_m2": 5.85, "asymmetry": 0.41, "isotope": "17O", "quadrupole_coupling_size_MHz": 3.62, "highest_NQR_line_MHz": 1.05}, "O14": {"Vzz_1e21_V_per_m2": 6.08, "asymmetry": 0.55, "isotope": "17O", "quadrupole_coupling_size_MHz": 3.76, "highest_NQR_line_MHz": 1.07}, "O15": {"Vzz_1e21_V_per_m2": -2.59, "asymmetry": 0.96, "isotope": "17O", "quadrupole_coupling_size_MHz": 1.6, "highest_NQR_line_MHz": 0.427}, "O16": {"Vzz_1e21_V_per_m2": -2.0, "asymmetry": 0.66, "isotope": "17O", "quadrupole_coupling_size_MHz": 1.24, "highest_NQR_line_MHz": 0.346}}}, "ground_state": {"method": "r²SCAN+U", "program": "dft", "energy_above_hull_meV_per_atom": 65, "magnetic_order": "antiferromagnetic"}, "notes_on_the_results": {"notes": ["By Löwdin's projections, Sb1's p orbital along the axis of Vzz holds 0.68 electrons, and the two across it 0.53 each on average; Sb2's p orbital along the axis of Vzz holds 0.68 electrons, and the two across it 0.53 each on average. These counts move charge from anions to cations, so they compare only between sites with like neighbours, and to about 0.03 electron. In our tests an imbalance of under 0.2 electron followed the gradient poorly.", "Where the asymmetry is near 1, Vzz's sign and axis say little.", "The remaining notes are on the crystal's structure and ground state.", "The electrons with a U may settle in several states, and this is the lowest that a search found in this cell."]}, "run_times": {"this_property": ["r²SCAN+U single point with electric field gradients (56 atoms, 96 k-points, spin-polarised): 5.4 min on 16 vCPUs (AMD EPYC).", "r²SCAN+U single point (56 atoms, 96 k-points, spin-polarised): 5.8 min on 16 vCPUs (AMD EPYC).", "Together these used 3.0 vCPU-hours."]}}